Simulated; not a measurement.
{"formula": "C20H16MnN6O10", "space_group": "P-1", "property": "band gap and magnetic moments under pressure", "method": {"name": "r²SCAN+rVV10, from cells of slightly less and more volume with the shape and atoms relaxed, at 0 K", "program": "dft", "known_error": "In our tests of r²SCAN on nine mostly stiff crystals without moments, the gap's dE/d ln V was on average 1.0 eV from the measured one and its dE/dP 7 meV per GPa, though a soft crystal's error per GPa can be many times that, and those tests say nothing of a magnet's slopes."}, "notes": ["Its molecules, chains or layers are only weakly bound to one another, so the modulus, and any slope per GPa, is rough.", "The remaining notes are on the crystal's structure and ground state.", "Without a U, the gap in r²SCAN+rVV10 of a compound with moments on an open d shell can be several times too narrow.", "r²SCAN+rVV10 can choose the wrong magnetic order, or give one to a crystal that really has none."], "caution": "The crystal's structure or ground state is in some doubt; see the notes after the results.", "values": {"gap_slope_with_pressure_meV_per_GPa": -131, "gap_slope_with_log_volume_eV": 2.1, "least_direct_gap_slope_with_log_volume_eV": 2.19, "log_moment_slope_with_log_volume": 0.0, "hydrostatic_bulk_modulus_GPa": 16.1}, "structure": {"cell": {"a": 6.705, "b": 8.235, "c": 9.334, "alpha": 82.94, "beta": 85.76, "gamma": 74.68}, "sites": [["Mn", "1a", 0, 0, 0], ["C", "2i", 0.1705, 0.312, 0.5365], ["C", "2i", 0.1747, 0.6238, 0.0137], ["C", "2i", 0.1895, 0.296, 0.3895], ["C", "2i", 0.1935, 0.1686, 0.6345], ["C", "2i", 0.231, 0.0118, 0.5816], ["C", "2i", 0.2402, 0.6789, 0.8667], ["C", "2i", 0.2484, 0.0068, 0.432], ["C", "2i", 0.2526, 0.8577, 0.6796], ["C", "2i", 0.346, 0.5859, 0.7581], ["C", "2i", 0.4647, 0.4065, 0.7564], ["O", "2i", 0.0677, 0.73, 0.0898], ["O", "2i", 0.2281, 0.4635, 0.0596], ["O", "2i", 0.2814, 0.0166, 0.0803], ["O", "2i", 0.4478, 0.3073, 0.8704], ["O", "2i", 0.4257, 0.6329, 0.3534], ["N", "2i", 0.1853, 0.8475, 0.8174], ["N", "2i", 0.2301, 0.1452, 0.3384], ["N", "2i", 0.3482, 0.7015, 0.6409], ["H", "2i", 0.1424, 0.4359, 0.5733], ["H", "2i", 0.1764, 0.4051, 0.3095], ["H", "2i", 0.1848, 0.1784, 0.7493], ["H", "2i", 0.2668, 0.0781, 0.1679], ["H", "2i", 0.2783, 0.8876, 0.3852], ["H", "2i", 0.3199, 0.3911, 0.9798], ["H", "2i", 0.3878, 0.9099, 0.0989], ["H", "2i", 0.4087, 0.6703, 0.5404]], "relaxed_in": "r²SCAN+rVV10", "starting_structure": "a measured one from the Crystallography Open Database"}, "ground_state": {"method": "r²SCAN+rVV10", "program": "dft", "energy_above_hull_meV_per_atom": 169, "band_gap_eV": 1.7, "magnetic_order": "ferromagnetic", "kind_of_order_is_decided_in_this_method": false}, "notes_on_the_results": {"notes": ["With 2% less and more volume (steps of 0.02 in ln V), and the shape and atoms relaxed, in the same magnetic order, the pressure changes by +0.35 and −0.29 GPa, which is a bulk modulus of 16.1 GPa. Each 1% of volume changes a by 0.70%, b by 0.48% and c by 0.05%, and the angles too.", "The r²SCAN+rVV10 gap changes by −45 meV when squeezed and by +39 meV when stretched, so dE/d ln V is 2.10 eV and dE/dP is −130.8 meV per GPa.", "The least direct gap changes by −46 meV when squeezed and by +42 meV when stretched, so its dE/d ln V is 2.19 eV and its dE/dP is −136.0 meV per GPa.", "The integral of the spin density's size, which is 0.09 μB per atom, changes by 0.00% when squeezed and by 0.00% when stretched, so d ln m/d ln V is 0.00. The net moment doesn't change.", "The remaining notes are on the crystal's structure and ground state.", "Its volume ends 7% smaller than in the measured structure from which it began. The calculation leaves out thermal and zero-point expansion.", "The magnetic order is undecided, since the lowest states are too close to rank with confidence."]}, "run_times": {"this_property": ["r²SCAN+rVV10 relaxation in a fixed cell, 11 runs (53 atoms, 80 k-points, spin-polarised): from 81 s (2 steps) to 6.1 min (6 steps) on 16 vCPUs (Intel Xeon), summing to 37 min.", "r²SCAN+rVV10 single point with band energies, 3 runs (53 atoms, 80 k-points, spin-polarised): from 62 s to 84 s (both of those: bands at 46 k-points) on 16 vCPUs (Intel Xeon), summing to 3.8 min.", "Together these used 11 vCPU-hours."]}}